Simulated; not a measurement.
{"formula": "IrPdPt2", "space_group": "P4/mmm", "property": "magnetic ordering temperature, exchange couplings and magnons", "method": {"name": "r²SCAN linear response, with a classical Monte Carlo", "program": "The DFT code and UppASD 6.0.2"}, "notes": ["The spins are turned slightly, with all the electrons free to relax, and the energy is mapped on E = −Σ J e·e over pairs of unit vectors, so a positive J favours parallel spins.", "The Curie–Weiss temperature is much rougher than an ordering temperature, and can have the wrong sign where couplings compete.", "A coupling's neighbours are the number of such pairs that an atom of its first site has, on average.", "The values leave out spin–orbit coupling.", "The remaining notes are on the crystal's structure and ground state.", "The magnetic orders were compared without spin–orbit coupling, which is strong on Ir, and can change which is lowest."], "caution": "Some of these results are doubtful; see the notes after them.", "values": {"curie_temperature_K": 90, "mean_field_temperature_K": 108, "curie_weiss_temperature_K": 108, "model_keeps_the_order": true, "magnon_bandwidth_meV": 115, "spin_wave_stiffness_meV_Å2": 351, "exchange_stiffness_pJ_per_m": 2.0, "mean_spins_with_what_they_induce_μB": {"Ir": 0.84}, "chief_couplings": [{"pair": "Ir–Ir", "distance_Å": 2.77, "neighbours": 4, "J_meV": 4.03}, {"pair": "Ir–Ir", "distance_Å": 3.91, "neighbours": 4, "J_meV": 1.07}, {"pair": "Ir–Ir", "distance_Å": 5.53, "neighbours": 4, "J_meV": -0.41}, {"pair": "Ir–Ir", "distance_Å": 6.19, "neighbours": 8, "J_meV": 0.31}, {"pair": "Ir–Ir", "distance_Å": 7.8, "neighbours": 2, "J_meV": 0.31}, {"pair": "Ir–Ir", "distance_Å": 8.73, "neighbours": 8, "J_meV": 0.2}, {"pair": "Ir–Ir", "distance_Å": 11.05, "neighbours": 8, "J_meV": 0.25}]}, "structure": {"cell": {"a": 2.767, "c": 7.799}, "sites": [["Ir", "1a", 0, 0, 0], ["Pd", "1b", 0, 0, 0.5], ["Pt", "2h", 0.5, 0.5, 0.2427]], "relaxed_in": "r²SCAN", "starting_structure": "a calculated one from the Alexandria database"}, "ground_state": {"method": "r²SCAN", "program": "dft", "energy_above_hull_meV_per_atom": 57, "magnetic_order": "ferromagnetic"}, "notes_on_the_results": {"notes": ["In this calculation it is a metal. The moments on Pd (0.17 μB) and Pt (0.17 μB) count as induced, and not as spins. Induced moments are by Hirshfeld's partitioning.", "All of one atom's couplings add up to: Ir +27.9 meV. The model fades them out between 12 and 24 Å, and each sum is of the faded ones, though the chief couplings are given whole.", "In the model this order is stable against every small turn, so no spiral, canting or other order lies lower.", "Moments this small change their size as they turn, which the model leaves out, so the temperatures may be wrong by a factor of two or more.", "The magnons are from linear spin-wave theory without anisotropy. Their stiffness is the geometric mean of three principal values that run from 300 to 480 meV Å². The higher magnons would be broadened by the electrons' spin flips. The model holds these small moments at a fixed size, so its magnons may be far off.", "The response is on a k-mesh of 1,600 points, with a smearing of 0.1 eV.", "A metal's distant couplings converge slowly. In our test on 142 metals of up to 16 atoms, by the force theorem, a k-mesh 1.5 times as fine, with the couplings faded out by 36 Å, changed the mean-field temperature by a median 1%. It changed those stiffnesses and magnon speeds that we would give as values by a median 3%, and one in ten by over 14%, and it reversed the order's stability against small turns in 9 of the metals.", "The remaining notes are on the crystal's structure and ground state.", "DFT often gives a metal weak moments that the real one lacks, so this one's may not be real.", "Spin–orbit coupling takes the ground state's largest spin moment from 0.41 to 0.13 μB."]}, "run_times": {"this_property": ["r²SCAN single point (4 atoms, 256 k-points, spin-polarised, light settings): 8 s on 4 vCPUs (AMD EPYC).", "r²SCAN single point with exchange couplings (4 atoms, 1,600 k-points, spin-polarised): 4.9 min on 4 vCPUs (Intel Xeon).", "UppASD, classical Heisenberg Monte Carlo temperature scan with the model's ground state and spin waves (1 spin and 479 couplings per cell, supercells of some thousands of spins): 12 min on 2 vCPUs (AMD EPYC).", "Together these used 45 vCPU-minutes."]}}